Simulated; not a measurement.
{"series": "direct exchange between the top two layers, as the crystal changes (dopant: C; face: (001)-2×1; cover: none)", "what_changes": "the crystal", "about": "These values are gathered from the members' own records, and the series may have further members that aren't given here. A pair of members is compared in the methods that have both. The methods disagree on it if two put it in opposite orders, each by more than any stated margin, and it's otherwise too close to tell if one is within that margin. Signs are counted likewise. A percentage is null where the mean size is within the margin. Agreement between methods doesn't show that they're right.", "quantities": [{"quantity": "the barrier from the lowest earlier minimum on the surface to the saddle, in eV", "methods_and_checks": ["Plane-wave PAW DFT on slabs in the DFT code, with no zero-point terms. A learned potential proposed the structures, r²SCAN+rVV10 converged them, and any other method is a single point on those. This sort of step hasn't been checked against measurements. Where 17 of our saddles' energies from the gas were set against experiments, mostly for small molecules on silicon and metals, r²SCAN+rVV10 was off by 0.38 eV on average (70% of their mean size), and too low in 16. On the same structures the error was 0.30 eV (55%) in rev-vdW-DF2, 0.28 eV (51%) in RPBE. RPBE has no dispersion term, so can put a state that dispersion binds, as it does a large adsorbed molecule, far too high. The methods' agreement is therefore also counted without it."], "members": [{"member": "Ge", "r²SCAN+rVV10": 1.92, "HSE06-D3(BJ)": 2.07, "rev-vdW-DF2": 1.77, "RPBE": 1.87}, {"member": "Si", "note": "Its own record lists a doubt. In one of its states a bare dimer is flat, and the methods disagree on what that costs.", "r²SCAN+rVV10": 1.84, "HSE06-D3(BJ)": 2.01, "rev-vdW-DF2": 1.79, "RPBE": 1.89}], "agreement": {"margin": 0.03, "all methods but RPBE": {"on_each_member's_sign": {"agree": 2, "disagree": 0}, "on_each_pair's_order": {"agree": 0, "disagree": 0, "too_close_to_tell": 1}}, "all methods": {"on_each_member's_sign": {"agree": 2, "disagree": 0}, "on_each_pair's_order": {"agree": 0, "disagree": 0, "too_close_to_tell": 1}}, "HSE06-D3(BJ) against r²SCAN+rVV10": {"on_each_member's_sign": {"agree": 2, "disagree": 0}, "on_each_pair's_order": {"agree": 1, "disagree": 0}, "mean_difference": 0.16, "mean_absolute_difference_as_percent_of_the_mean_size": 8.5, "mean_absolute_difference_in_changes_between_members_as_percent_of_their_mean_size": 25.0}, "rev-vdW-DF2 against r²SCAN+rVV10": {"on_each_member's_sign": {"agree": 2, "disagree": 0}, "on_each_pair's_order": {"agree": 0, "disagree": 0, "too_close_to_tell": 1}, "mean_difference": -0.1, "mean_absolute_difference_as_percent_of_the_mean_size": 5.3, "mean_absolute_difference_in_changes_between_members_as_percent_of_their_mean_size": 125.0}, "RPBE against r²SCAN+rVV10": {"on_each_member's_sign": {"agree": 2, "disagree": 0}, "on_each_pair's_order": {"agree": 0, "disagree": 0, "too_close_to_tell": 1}, "mean_difference": 0.0, "mean_absolute_difference_as_percent_of_the_mean_size": 2.7, "mean_absolute_difference_in_changes_between_members_as_percent_of_their_mean_size": 125.0}}}, {"quantity": "the largest rise on the whole way from the reactants to the products, any desorption included, in eV", "methods_and_checks": ["Plane-wave PAW DFT on slabs in the DFT code, with no zero-point terms. A learned potential proposed the structures, r²SCAN+rVV10 converged them, and any other method is a single point on those. This sort of step hasn't been checked against measurements. Where 17 of our saddles' energies from the gas were set against experiments, mostly for small molecules on silicon and metals, r²SCAN+rVV10 was off by 0.38 eV on average (70% of their mean size), and too low in 16. On the same structures the error was 0.30 eV (55%) in rev-vdW-DF2, 0.28 eV (51%) in RPBE. RPBE has no dispersion term, so can put a state that dispersion binds, as it does a large adsorbed molecule, far too high. The methods' agreement is therefore also counted without it."], "members": [{"member": "Ge", "r²SCAN+rVV10": 1.92, "HSE06-D3(BJ)": 2.07, "rev-vdW-DF2": 1.77, "RPBE": 1.87}, {"member": "Si", "note": "Its own record lists a doubt. In one of its states a bare dimer is flat, and the methods disagree on what that costs.", "r²SCAN+rVV10": 1.84, "HSE06-D3(BJ)": 2.01, "rev-vdW-DF2": 1.79, "RPBE": 1.89}], "agreement": {"margin": 0.03, "all methods but RPBE": {"on_each_member's_sign": {"agree": 2, "disagree": 0}, "on_each_pair's_order": {"agree": 0, "disagree": 0, "too_close_to_tell": 1}}, "all methods": {"on_each_member's_sign": {"agree": 2, "disagree": 0}, "on_each_pair's_order": {"agree": 0, "disagree": 0, "too_close_to_tell": 1}}, "HSE06-D3(BJ) against r²SCAN+rVV10": {"on_each_member's_sign": {"agree": 2, "disagree": 0}, "on_each_pair's_order": {"agree": 1, "disagree": 0}, "mean_difference": 0.16, "mean_absolute_difference_as_percent_of_the_mean_size": 8.5, "mean_absolute_difference_in_changes_between_members_as_percent_of_their_mean_size": 25.0}, "rev-vdW-DF2 against r²SCAN+rVV10": {"on_each_member's_sign": {"agree": 2, "disagree": 0}, "on_each_pair's_order": {"agree": 0, "disagree": 0, "too_close_to_tell": 1}, "mean_difference": -0.1, "mean_absolute_difference_as_percent_of_the_mean_size": 5.3, "mean_absolute_difference_in_changes_between_members_as_percent_of_their_mean_size": 125.0}, "RPBE against r²SCAN+rVV10": {"on_each_member's_sign": {"agree": 2, "disagree": 0}, "on_each_pair's_order": {"agree": 0, "disagree": 0, "too_close_to_tell": 1}, "mean_difference": 0.0, "mean_absolute_difference_as_percent_of_the_mean_size": 2.7, "mean_absolute_difference_in_changes_between_members_as_percent_of_their_mean_size": 125.0}}}, {"quantity": "the reaction energy, in eV", "methods_and_checks": ["Plane-wave PAW DFT on slabs in the DFT code, with no zero-point terms. A learned potential proposed the structures, r²SCAN+rVV10 converged them, and any other method is a single point on those. This sort of step hasn't been checked against measurements. Where 17 of our saddles' energies from the gas were set against experiments, mostly for small molecules on silicon and metals, r²SCAN+rVV10 was off by 0.38 eV on average (70% of their mean size), and too low in 16. On the same structures the error was 0.30 eV (55%) in rev-vdW-DF2, 0.28 eV (51%) in RPBE. RPBE has no dispersion term, so can put a state that dispersion binds, as it does a large adsorbed molecule, far too high. The methods' agreement is therefore also counted without it."], "members": [{"member": "Ge", "r²SCAN+rVV10": -0.19, "HSE06-D3(BJ)": -0.16, "rev-vdW-DF2": 0.03, "RPBE": 0.04}, {"member": "Si", "note": "Its own record lists a doubt. In one of its states a bare dimer is flat, and the methods disagree on what that costs.", "r²SCAN+rVV10": -0.55, "HSE06-D3(BJ)": -0.59, "rev-vdW-DF2": -0.44, "RPBE": -0.47}], "agreement": {"margin": 0.03, "all methods but RPBE": {"on_each_member's_sign": {"agree": 1, "disagree": 0, "too_close_to_tell": 1}, "on_each_pair's_order": {"agree": 1, "disagree": 0}}, "all methods": {"on_each_member's_sign": {"agree": 1, "disagree": 1}, "on_each_pair's_order": {"agree": 1, "disagree": 0}}, "HSE06-D3(BJ) against r²SCAN+rVV10": {"on_each_member's_sign": {"agree": 2, "disagree": 0}, "on_each_pair's_order": {"agree": 1, "disagree": 0}, "mean_difference": -0.005, "mean_absolute_difference_as_percent_of_the_mean_size": 9.5, "mean_absolute_difference_in_changes_between_members_as_percent_of_their_mean_size": 19.4}, "rev-vdW-DF2 against r²SCAN+rVV10": {"on_each_member's_sign": {"agree": 1, "disagree": 0, "too_close_to_tell": 1}, "on_each_pair's_order": {"agree": 1, "disagree": 0}, "mean_difference": 0.165, "mean_absolute_difference_as_percent_of_the_mean_size": 44.6, "mean_absolute_difference_in_changes_between_members_as_percent_of_their_mean_size": 30.6}, "RPBE against r²SCAN+rVV10": {"on_each_member's_sign": {"agree": 1, "disagree": 1}, "on_each_pair's_order": {"agree": 1, "disagree": 0}, "mean_difference": 0.155, "mean_absolute_difference_as_percent_of_the_mean_size": 41.9, "mean_absolute_difference_in_changes_between_members_as_percent_of_their_mean_size": 41.7}}}]}